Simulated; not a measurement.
{"material": "amorphous SiO₂/largely crystalline HfO₂ with an oxide layer of 75% Y and 25% Ti", "family": "dipole layers between amorphous silica and largely crystalline hafnia", "design": {"dopant": "Ti", "codopant": "Y", "share": 75}, "added_cations_1e14_per_cm2": {"Ti": 1.81, "Y": 5.44}, "method": "Learned potentials made this structure. NEP89 quenched the two films, and PET-MAD relaxed them, and then, with every mass set to 25 u, melted the middle of the stack at 5000 K, held it at 3200 K for 4.5 ps, cooled it to 1400 K in 9 ps and then to 100 K, and relaxed it. r²SCAN at 500 eV (PAW, Γ point, dipole correction) then relaxed it for up to 12 steps, towards 0.12 eV/Å. Atoms tagged 0 stayed where the potentials put them, and those tagged 2 moved as one body. The undoped stacks' and crystalline oxides' values were calculated beforehand in the DFT code, with the same PAW files. A threshold shift is the vacuum step of a blank, which is the same stack with a layer of HfO₂, less this stack's.", "check_against_measurements": "This method missed its check: for six elements, differences between mean shifts were 0.32 V off, where 0.25 was allowed and predicting no change gives 0.44. That supports a large change's direction, and not its size. The other quantities are unchecked. Measured with Ti alone, in other stacks: about +0.25 V for 1 nm of its oxide (Maeng et al., Applied Physics Letters 96, 082905, 2010). Measured with Y alone, in other stacks: −0.14 V for 0.1 nm of its oxide, and −0.22 V for 0.7 nm (Zheng et al., IEEE Transactions on Electron Devices, 2022).", "limits": "There is no silicon channel, gate metal or fixed charge, and the layer was put at the interface by hand. The potentials have no explicit long-range electrostatics. PET-MAD's energies favour large dipoles more than r²SCAN's do, so it probably exaggerates differences between layers. The slab's free faces can set its gap. The melt's height is fixed by an assumed volume for each oxide, which the added thickness mostly repeats.", "note": "This is one small glass. Its step scatters from glass to glass by 0.6 to 1.2 V, depending on the layer, so only the mean of many is a prediction. A state's shares are as the DFT code divides it among the atoms, and another division would give other shares.", "zero_of_the_shifts": "The blank only adds HfO₂ to HfO₂, which should shift nothing, yet its vacuum step lies 0.26 ± 0.05 V from that of the stack with no layer, for an unknown cause. So the zero of these shifts is unsure by about that much, and those from the blank were mostly more negative than the measured ones. This layer's mean shift is negative from the blank and positive from the stack with no layer, so the calculation doesn't show which way it moves a threshold.", "threshold_shift_of_all_cells_V": {"mean": -0.217, "standard_error": 0.07, "cells": 128, "mean_from_the_stack_with_no_layer": 0.047}, "r2SCAN": {"vacuum_step_hafnia_less_silica_eV": 1.036, "slab_gap_eV": 3.216, "highest_filled_state_shares": {"O": 0.94, "Si": 0.0, "Hf": 0.06, "Y": 0.0, "Ti": 0.0}, "lowest_empty_state_shares": {"O": 0.69, "Si": 0.3, "Hf": 0.0, "Y": 0.0, "Ti": 0.0}, "threshold_shift_V": -1.583, "largest_force_left_eV_per_angstrom": 0.041, "dopants": {"Ti": {"effective_coordination_number": 4.24, "oxygen_bond_angstrom": 1.862, "share_of_its_oxygens_on_Si": 0.0, "share_of_its_oxygens_on_Hf": 0.78}, "Y": {"effective_coordination_number": 5.0, "oxygen_bond_angstrom": 2.252, "share_of_its_oxygens_on_Si": 0.32, "share_of_its_oxygens_on_Hf": 0.55}}, "Si_O_Si_bridges": 44, "oxygens_on_one_Si": 7, "O_O_bonds": 0}, "structure_from_the_learned_potentials": {"cell_angstrom": [10.5, 10.5, 29.0], "elements": "O O Si Si O O O O O Si O O O Si Si Si O O Si O Si O O Si O Si O Si O O O O O O O Si Si O Si O Si Si Si O O O Si Si O Si O O O O Si O O Si O O O O O O Si O O O O O Si O Hf O O O O Hf Hf Hf O O O O O Hf O Hf O Hf O O O O Hf Hf O O Hf O O O Hf Hf Hf O O O O Hf O O Hf O O Hf Hf O O O O O O O O Hf O Hf O O O O Hf O O O Hf Hf O Hf O O Hf O O Y O O Ti Y O Y O Y O O O Y O Ti O O O O Y", "tags": "010111000101001111101011001110110110000000100001010000011011101101010011221212221111212121112222121211121222112221121122122111121112122122211212111111111111111111111", "positions_angstrom": [[4.548, 9.423, 6.199], [9.81, 3.399, 9.47], [1.286, 8.733, 8.808], [0.269, 1.871, 9.833], [3.347, 2.185, 12.989], [3.508, 1.148, 10.591], [8.358, 1.677, 8.369], [8.595, 7.397, 7.662], [8.01, 4.345, 7.474], [4.684, 6.867, 10.148], [7.079, 8.586, 5.709], [9.709, 0.759, 10.303], [4.397, 6.359, 8.586], [4.321, 5.8, 7.089], [1.097, 9.321, 11.85], [2.517, 1.467, 11.864], [9.0, 8.651, 9.838], [7.519, 3.942, 10.57], [9.015, 4.54, 10.657], [0.946, 1.65, 8.351], [9.391, 7.305, 9.069], [2.76, 8.645, 8.12], [5.931, 1.264, 9.591], [5.99, 4.22, 11.149], [8.089, 6.135, 5.483], [7.242, 4.876, 6.13], [3.746, 1.452, 18.485], [4.476, 2.002, 9.655], [1.844, 0.098, 12.475], [6.336, 0.711, 5.227], [5.242, 10.244, 12.467], [6.826, 8.126, 12.778], [6.229, 2.314, 7.266], [1.556, 7.934, 12.508], [3.236, 6.799, 10.874], [0.662, 1.818, 6.74], [0.393, 9.435, 6.133], [3.767, 2.085, 8.201], [6.037, 2.273, 5.669], [2.039, 2.406, 6.164], [8.977, 3.139, 7.938], [6.831, 1.205, 8.267], [9.008, 9.882, 10.874], [0.237, 0.528, 5.834], [6.647, 10.227, 7.646], [4.456, 2.57, 5.528], [3.451, 2.866, 6.784], [6.161, 9.188, 11.715], [1.895, 8.942, 5.691], [0.442, 4.603, 13.274], [9.952, 2.892, 6.655], [6.951, 3.549, 5.157], [3.434, 4.455, 7.066], [9.718, 8.455, 5.54], [8.378, 7.651, 6.075], [4.864, 3.467, 10.246], [1.27, 2.248, 11.013], [3.227, 8.516, 6.546], [9.981, 9.455, 12.114], [9.698, 4.509, 12.094], [0.386, 5.577, 14.588], [3.613, 6.975, 6.219], [3.558, 6.532, 13.541], [5.674, 5.819, 10.967], [6.135, 9.835, 6.149], [9.034, 5.945, 9.882], [0.512, 7.299, 8.984], [7.576, 5.612, 15.08], [0.296, 9.447, 7.746], [5.799, 5.492, 6.523], [2.518, 6.604, 12.336], [1.387, 9.433, 10.243], [1.429, 0.18, 22.313], [5.264, 8.935, 21.834], [6.606, 3.693, 20.213], [0.06, 0.184, 23.786], [0.947, 7.172, 20.056], [9.266, 1.93, 23.413], [1.428, 7.181, 22.312], [9.266, 8.929, 23.416], [6.099, 9.013, 17.96], [2.822, 7.959, 16.205], [7.762, 0.005, 16.518], [9.4, 3.69, 20.044], [5.309, 7.184, 23.792], [7.959, 3.492, 18.678], [8.12, 0.18, 23.842], [5.062, 5.498, 19.502], [2.54, 1.93, 22.029], [0.171, 5.248, 19.464], [0.442, 2.739, 17.696], [1.158, 5.884, 17.681], [0.061, 7.183, 23.786], [8.12, 3.681, 23.84], [4.013, 8.929, 23.417], [6.677, 7.181, 22.318], [4.664, 10.407, 15.858], [0.013, 5.436, 21.829], [3.907, 1.67, 16.582], [7.788, 1.931, 22.03], [9.07, 5.308, 18.193], [2.144, 0.792, 15.995], [6.432, 4.257, 16.054], [1.428, 3.681, 22.312], [5.141, 8.678, 19.753], [8.12, 7.18, 23.843], [5.309, 0.182, 23.791], [7.789, 5.432, 22.029], [7.561, 0.878, 14.075], [5.072, 2.194, 19.744], [7.791, 8.93, 22.03], [5.309, 3.682, 23.792], [4.012, 5.43, 23.418], [3.946, 6.074, 17.778], [1.357, 3.742, 20.151], [4.013, 1.929, 23.419], [0.988, 2.408, 15.829], [6.351, 7.121, 20.153], [0.014, 8.935, 21.83], [5.262, 5.435, 21.835], [5.802, 7.969, 15.382], [0.06, 3.682, 23.784], [2.868, 3.681, 23.84], [9.504, 8.248, 15.503], [5.519, 2.477, 15.524], [7.416, 0.084, 18.513], [4.06, 3.859, 19.777], [6.678, 0.18, 22.319], [6.123, 0.11, 20.161], [8.696, 9.234, 19.236], [6.426, 1.977, 18.247], [2.868, 0.18, 23.841], [2.496, 7.376, 18.41], [0.013, 1.935, 21.827], [2.542, 8.931, 22.026], [0.976, 0.257, 20.133], [9.265, 5.43, 23.414], [6.677, 3.681, 22.318], [5.262, 1.936, 21.834], [0.209, 2.125, 19.593], [0.875, 8.8, 17.944], [2.867, 7.18, 23.839], [0.02, 9.053, 19.711], [2.541, 5.431, 22.028], [5.416, 8.304, 10.473], [5.452, 1.699, 13.445], [0.574, 3.146, 13.939], [2.768, 3.35, 16.094], [8.362, 1.424, 15.592], [5.781, 6.338, 13.735], [5.973, 3.858, 12.7], [2.898, 5.61, 15.815], [4.892, 5.15, 15.276], [0.928, 9.391, 15.919], [8.215, 3.113, 16.416], [8.861, 1.503, 18.926], [3.757, 7.117, 20.041], [7.599, 9.084, 14.744], [1.616, 5.248, 12.32], [4.659, 8.802, 16.589], [6.372, 4.785, 17.933], [3.68, 9.04, 18.363], [7.461, 10.093, 11.182], [10.093, 0.866, 15.492], [9.479, 6.156, 16.162]]}, "structure_after_r2SCAN": {"cell_angstrom": [10.5, 10.5, 29.0], "elements": "O O Si Si O O O O O Si O O O Si Si Si O O Si O Si O O Si O Si O Si O O O O O O O Si Si O Si O Si Si Si O O O Si Si O Si O O O O Si O O Si O O O O O O Si O O O O O Si O Hf O O O O Hf Hf Hf O O O O O Hf O Hf O Hf O O O O Hf Hf O O Hf O O O Hf Hf Hf O O O O Hf O O Hf O O Hf Hf O O O O O O O O Hf O Hf O O O O Hf O O O Hf Hf O Hf O O Hf O O Y O O Ti Y O Y O Y O O O Y O Ti O O O O Y", "tags": "010111000101001111101011001110110110000000100001010000011011101101010011221212221111212121112222121211121222112221121122122111121112122122211212111111111111111111111", "positions_angstrom": [[4.548, 9.423, 6.199], [9.784, 3.417, 9.44], [1.286, 8.733, 8.808], [0.248, 1.886, 9.818], [3.288, 2.214, 12.953], [3.465, 1.151, 10.577], [8.358, 1.677, 8.369], [8.595, 7.397, 7.662], [8.01, 4.345, 7.474], [4.635, 6.882, 10.122], [7.079, 8.586, 5.709], [9.682, 0.789, 10.271], [4.397, 6.359, 8.586], [4.321, 5.8, 7.089], [1.014, 9.366, 11.805], [2.462, 1.488, 11.843], [9.006, 8.677, 9.816], [7.421, 4.002, 10.409], [8.918, 4.557, 10.581], [0.946, 1.65, 8.351], [9.39, 7.327, 9.068], [2.76, 8.645, 8.12], [5.911, 1.288, 9.576], [5.922, 4.205, 11.101], [8.089, 6.135, 5.483], [7.242, 4.876, 6.13], [3.548, 1.424, 18.213], [4.447, 2.0, 9.657], [1.777, 0.121, 12.445], [6.336, 0.711, 5.227], [5.127, 10.154, 12.301], [6.846, 8.132, 12.596], [6.229, 2.314, 7.266], [1.413, 7.944, 12.403], [3.146, 6.913, 10.75], [0.662, 1.818, 6.74], [0.393, 9.435, 6.133], [3.767, 2.085, 8.201], [6.037, 2.273, 5.669], [2.039, 2.406, 6.164], [8.977, 3.139, 7.938], [6.831, 1.205, 8.267], [8.953, 9.926, 10.834], [0.237, 0.528, 5.834], [6.647, 10.227, 7.646], [4.456, 2.57, 5.528], [3.451, 2.866, 6.784], [6.134, 9.18, 11.574], [1.895, 8.942, 5.691], [0.387, 4.588, 13.065], [9.952, 2.892, 6.655], [6.951, 3.549, 5.157], [3.434, 4.455, 7.066], [9.718, 8.455, 5.54], [8.378, 7.651, 6.075], [4.787, 3.493, 10.18], [1.251, 2.284, 10.973], [3.227, 8.516, 6.546], [9.906, 9.52, 12.086], [9.553, 4.497, 12.02], [0.371, 5.537, 14.381], [3.613, 6.975, 6.219], [3.397, 6.518, 13.371], [5.54, 5.809, 11.013], [6.135, 9.835, 6.149], [8.999, 5.967, 9.837], [0.512, 7.299, 8.984], [7.444, 5.678, 14.798], [0.296, 9.447, 7.746], [5.799, 5.492, 6.523], [2.378, 6.63, 12.172], [1.342, 9.492, 10.206], [1.167, 0.28, 21.98], [5.001, 9.034, 21.501], [6.359, 3.804, 19.879], [-0.202, 0.284, 23.453], [0.724, 7.259, 19.742], [9.004, 2.03, 23.081], [1.166, 7.28, 21.979], [9.004, 9.029, 23.083], [5.883, 9.135, 17.626], [2.636, 8.005, 15.87], [7.663, 0.066, 16.26], [9.164, 3.77, 19.746], [5.047, 7.283, 23.459], [7.739, 3.566, 18.384], [7.858, 0.28, 23.509], [4.859, 5.57, 19.173], [2.278, 2.03, 21.697], [-0.07, 5.335, 19.189], [0.245, 2.752, 17.378], [0.94, 5.955, 17.374], [-0.201, 7.283, 23.454], [7.858, 3.781, 23.508], [3.751, 9.029, 23.084], [6.415, 7.28, 21.986], [4.519, 10.457, 15.462], [-0.249, 5.536, 21.496], [3.776, 1.689, 16.325], [7.526, 2.031, 21.697], [8.854, 5.364, 17.886], [2.019, 0.798, 15.742], [6.311, 4.271, 15.737], [1.166, 3.78, 21.98], [4.916, 8.765, 19.425], [7.858, 7.28, 23.51], [5.047, 0.282, 23.458], [7.527, 5.531, 21.696], [7.478, 0.828, 13.806], [4.834, 2.278, 19.429], [7.529, 9.03, 21.697], [5.047, 3.782, 23.46], [3.75, 5.53, 23.086], [3.76, 6.163, 17.463], [1.115, 3.834, 19.812], [3.751, 2.029, 23.086], [0.886, 2.405, 15.566], [6.126, 7.226, 19.8], [-0.248, 9.035, 21.497], [5.0, 5.535, 21.502], [5.636, 8.002, 15.125], [-0.202, 3.782, 23.452], [2.606, 3.781, 23.508], [9.394, 8.23, 15.258], [5.395, 2.486, 15.291], [7.206, 0.174, 18.227], [3.828, 3.939, 19.375], [6.416, 0.279, 21.986], [5.9, 0.196, 19.84], [8.485, 9.322, 18.92], [6.188, 2.056, 17.918], [2.606, 0.28, 23.508], [2.28, 7.438, 18.111], [-0.249, 2.035, 21.495], [2.28, 9.031, 21.693], [0.74, 0.346, 19.802], [9.003, 5.53, 23.082], [6.415, 3.781, 21.986], [5.0, 2.036, 21.502], [-0.026, 2.201, 19.291], [0.703, 8.876, 17.644], [2.605, 7.28, 23.507], [-0.196, 9.135, 19.393], [2.278, 5.531, 21.695], [5.431, 8.286, 10.324], [5.381, 1.59, 13.324], [0.553, 3.111, 13.644], [2.643, 3.352, 15.874], [8.28, 1.454, 15.303], [5.645, 6.418, 13.57], [5.98, 3.727, 12.602], [2.746, 5.615, 15.563], [4.748, 5.143, 15.012], [0.815, 9.395, 15.614], [8.102, 3.152, 16.076], [8.629, 1.604, 18.612], [3.53, 7.202, 19.721], [7.498, 9.071, 14.608], [1.471, 5.281, 12.032], [4.45, 8.871, 16.267], [6.173, 4.846, 17.587], [3.472, 9.096, 18.001], [7.393, 10.14, 11.03], [9.99, 0.874, 15.159], [9.374, 6.143, 15.898]]}, "run_times": ["melt and quench of 2 cells with the learned potential PET-MAD, 64 runs (165 atoms): 2,120 to 9,281 s each on 4 vCPUs (AMD EPYC, Intel Xeon).", "r²SCAN relaxation, 128 runs (165 atoms): 113 to 1,138 s each on 16 vCPUs (AMD EPYC, Intel Xeon).", "HSE06 single point, 4 runs (165 atoms): 720 to 931 s each on 16 vCPUs (Intel Xeon)."]}